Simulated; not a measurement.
{"formula": "Sr4Cu2O7", "space_group": "P2_1/c", "property": "point defect", "of": {"defect": "Cl on O's site", "site": ["O", "4e", 0.3081, 0.7277, 0.1892]}, "method": {"name": "DD-RSH-CAM supercell at one k-point, with the atoms held where r²SCAN left them after a search in PBEsol, and corrected for its size", "program": "VASP 6.6.1, with our DFT code for the band gap and the permittivities, and pydefect 0.10.1 for the correction", "known_error": "Seventeen donors' levels were 0.19 eV from measured ones on average, but the six deeper than 0.1 eV were 0.4 off and the worst 1.7."}, "notes": ["The remaining notes are on the crystal's structure and ground state.", "In our tests on oxides and fluorides of Cu or Ag that is beyond divalent, the gap in r²SCAN was typically 45 to 65% narrower than HSE06's, which may itself be too wide."], "caution": "Some of these results are doubtful; see the notes after them.", "values": {"host_band_gap_eV": 3.27, "stable_charges": null, "transition_levels": null}, "structure": {"cell": {"a": 6.711, "b": 5.449, "c": 10.74, "beta": 113.7}, "sites": [["Sr", "4e", 0.2876, 0.2247, 0.2051], ["Sr", "4e", 0.2876, 0.7339, 0.4397], ["Cu", "4e", 0.0006, 0.2437, 0.3831], ["O", "2a", 0, 0, 0], ["O", "4e", 0.0007, 0.5066, 0.7749], ["O", "4e", 0.3081, 0.7277, 0.1892], ["O", "4e", 0.3092, 0.2361, 0.4646]], "relaxed_in": "r²SCAN", "starting_structure": "a calculated one from the Materials Project"}, "ground_state": {"method": "r²SCAN", "program": "our DFT code", "energy_above_hull_meV_per_atom": 0, "magnetic_order": "none"}, "notes_on_the_results": {"notes": ["Charges from +1 to −1 were calculated, in a supercell of 104 atoms whose images lie 10.9 Å apart. There, at one mean-value k-point, away from Γ, VASP relaxed eleven defect structures with PBEsol, and then, with r²SCAN, the best at each charge that the defect held. A relaxation stops, often at its first step in the second functional, once it is predicted to gain under 4 meV more in the first or 8 meV in the second, and that gain is counted. One that runs out of steps may have up to 50 meV left. The size correction (after Kumagai and Oba) uses a static permittivity of 11.6 to 16.5 by axis. Of three sites it is on the one that is lowest at a charge of +1, by 1.07 and 1.37 eV in PBEsol. Its other charges were started only there, and on another site its levels may differ. Of the four sites that O has, only three were calculated.", "VASP then ran DD-RSH-CAM on four of the defect's structures and on the perfect cell, with the atoms held. Those are the states that were stable in r²SCAN or might become so, and the hybrid hasn't tested any other charge. The valence-band top is the perfect cell's highest level, moved by r²SCAN's step from its k-point to the true top, and the gap of 3.3 eV is DD-RSH-CAM's by our DFT code. DD-RSH-CAM's share of exact exchange falls from 100% at short range to 15% at long range, which is the inverse of the crystal's electronic permittivity, and is half way between at 0.4 Å. In our tests DD-RSH-CAM gives Cu₂O its measured gap, but makes those of CuCl, CuBr and CuI 0.5 to 0.8 eV too wide.", "The defect seems to be neutral at every Fermi level, with no level found in the gap. No positive state was found to be stable in the gap. No negative state was found to be stable in the gap.", "Counting from the valence-band top, the study from r²SCAN's energies, in HSE06's gap of 2.2 eV, has (+1/0) at 1.43 eV. That puts (+1/0) 0.75 eV below HSE06's conduction-band bottom.", "At a charge of 0, with one unpaired electron, it has 1 Cu at 2.34 Å, 5 Sr at 2.61 to 2.94 Å and 1 O at 2.80 Å, where O had 1 Cu at 1.90 Å, 5 Sr at 2.48 to 2.75 Å and 1 O at 2.59 Å.", "At a charge of 0, DD-RSH-CAM leaves a force of 1.6 eV/Å, net of any in the perfect cell, on an atom, so that state might gain up to some tenths of an eV by relaxing.", "At a charge of 0 the host's own atoms have taken moments in the hybrid, which the runs without spin lack. That can make it far too stable, so these levels and energies can't be trusted. At a charge of −1 the extra electrons spread widely from each of the search's usual starting structures that settled in PBEsol, whose conduction band lies too low. So three distorted starting structures were relaxed again at a k-point where that band lies 0.08 eV higher. None gave a settled structure with those electrons localised in the gap. A DX centre isn't ruled out.", "In our runs such a defect very seldom keeps an odd electron at every Fermi level, so another stable charge and its level may well have been missed. Only the nearest neighbours are listed, so longer bonds may be left out."]}, "run_times": {"this_property": ["Our DFT code, r²SCAN DFPT permittivity and Born charges with their ground state (26 atoms, 72 k-points, further k-points of its own for the field's response): 43 s on 16 vCPUs (AMD EPYC).", "Our DFT code, RPA@r²SCAN dielectric matrix at one q-point with its ground state (26 atoms, 2 k-points, 1,500 empty bands, 150 eV screening cutoff): 49 s on 16 vCPUs (AMD EPYC).", "Our DFT code, DD-RSH-CAM single point (26 atoms, 50 k-points): 7.1 min on 16 vCPUs (AMD EPYC).", "Our DFT code, DD-RSH-CAM's screened stand-in single point with band energies (26 atoms, 50 k-points, bands at 5 k-points): 8.9 min on 16 vCPUs (AMD EPYC).", "Our DFT code, r²SCAN single point (26 atoms, 36 k-points): 17 s on 4 vCPUs (AMD EPYC).", "Our DFT code, HSE06 single point with band energies (26 atoms, 50 k-points, bands at 5 k-points): 6.5 min on 16 vCPUs (AMD EPYC).", "Our DFT code, r²SCAN single point with band energies (26 atoms, 64 k-points, bands at 4 k-points): 11 s on 16 vCPUs (Intel Xeon).", "Our DFT code, r²SCAN DFPT Γ-point phonons, permittivity and Born charges with their ground state (26 atoms, 72 k-points, further k-points of its own for the field's response): 2.9 min on 16 vCPUs (AMD EPYC).", "pydefect, finite-size charge corrections, 17 runs: 2 to 5 s each on 4 vCPUs (AMD EPYC), summing to 47 s.", "Its runs, timed or not, include those on the perfect crystal, and the semilocal search for the defect's structures."]}}